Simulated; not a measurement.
{"formula": "CsAgPtF6", "space_group": "P312", "property": "orbital make-up of the electronic states", "method": {"name": "r²SCAN, with Löwdin's projections of the states", "program": "our DFT code", "known_error": "In our tests on 61 crystals, our DFT code and VASP agreed within 0.05 eV on a centre and 1 point on a share nine times in ten, but another choice of orbitals often changes a share by 10 to 60% of itself, and typically moves a centre by 0.1 eV, or by 0.3 for an early metal's d and 0.7 for a metal's p."}, "notes": ["Our DFT code projects the states on free atoms' orbitals, made orthogonal by Löwdin's method, and our own script averages over energy, so counts and shares are approximate.", "A shell's centre is the mean energy of the middle 80% of its filled states, over all its element's atoms, and its marks are the means around their 10% and 90% points. Its count includes its share of the bonds, so a formally empty shell has one too.", "What a shell has below the lowest energy that is counted, as in the 2s bands of N, O and F, is left out, so its count can be short.", "Energies are from the valence-band top, and states are counted down to −12 eV, or −17 for Cs 5p. A shell may have gaps between its marks, so its centre is a mean and needn't be a level. Weight in a distant band can pull a mark far out, and the centre too.", "The shares of the highest filled and the lowest empty state are means over any states that are degenerate with them. Those within 0.3 eV can differ, since a flatter band nearby can outweigh that state.", "The rest of the states lies in shells that aren't named, such as most elements' outer s, or in no orbital, as between the atoms. Most metals' empty p shells aren't projected on, so their neighbours' counts and shares take in part of that weight.", "The empty d shell of Cs isn't projected on, so the other atoms' shares take in part of that weight.", "These states are calculated without spin–orbit coupling, which would split Cs 5p and Pt 5d.", "The remaining notes are on the crystal's structure and ground state.", "r²SCAN puts Cu's and Ag's filled d levels too high, so such a compound's gap is typically 1 to 2 eV too narrow, and can close."], "values": {"filled_shells": {"Cs 5p": {"electrons_per_atom": 6.0, "centre_eV": -6.15, "lower_mark_eV": -6.8, "upper_mark_eV": -4.9}, "Ag 4d": {"electrons_per_atom": 9.9, "centre_eV": -0.58, "lower_mark_eV": -2.0, "upper_mark_eV": 0.0}, "Pt 5d": {"electrons_per_atom": 7.4, "centre_eV": -3.56, "lower_mark_eV": -6.8, "upper_mark_eV": -0.6}, "F 2p": {"electrons_per_atom": 5.6, "centre_eV": -3.94, "lower_mark_eV": -6.2, "upper_mark_eV": -1.8}}, "shares_within_0.3_eV_of_the_valence_band_top_percent": {"Ag 4d": 71, "F 2p": 21, "Pt 5d": 7, "the rest": 1}, "shares_within_0.3_eV_of_the_conduction_band_bottom_percent": {"Pt 5d": 55, "F 2p": 38, "the rest": 6}, "shares_of_the_highest_filled_state_percent": {"Ag 4d": 65, "F 2p": 24, "Pt 5d": 10, "the rest": 1}, "shares_of_the_lowest_empty_state_percent": {"Pt 5d": 55, "F 2p": 36, "the rest": 8}}, "structure": {"cell": {"a": 6.03, "c": 6.07}, "sites": [["Cs", "1a", 0, 0, 0], ["Ag", "1d", "1/3", "2/3", 0.5], ["Pt", "1f", "2/3", "1/3", 0.5], ["F", "6l", 0.4025, 0.0619, 0.6792]], "relaxed_in": "r²SCAN", "starting_structure": "a calculated one from the Alexandria database"}, "ground_state": {"method": "r²SCAN", "program": "our DFT code", "energy_above_hull_meV_per_atom": 27, "magnetic_order": "none"}, "notes_on_the_results": {"notes": ["The highest energy at which Cs 5p holds most of the states is −5.95 eV, with no empty range between that and the next filled states."]}, "run_times": {"this_property": ["Our DFT code, r²SCAN single point with density of states (9 atoms, 100 k-points, 1,089-point k-mesh for the density of states): 18 s on 16 vCPUs (Intel Xeon)."]}}